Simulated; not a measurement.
{"material": "amorphous Hf₀.₈Al₀.₂O₁.₆₃N₀.₁₈ on 4H-SiC", "family": "amorphous insulators on GaN and silicon carbide", "design": {"channel": "4H-SiC", "host": "Hf", "guest": "Al", "share": 0.2, "nitrogen": 0.1}, "what": "one periodic stack of amorphous Hf₀.₈Al₀.₂O₁.₆₃N₀.₁₈ and 4H-SiC(0001), with two interfaces", "formula": "Al7Hf28C120H24N7O68Si120", "method": "Quenched from the melt with the learned potential PET-MAD, and partly relaxed in r²SCAN with the channel's inner planes held. The barriers use this stack's line-up, HSE06 edges for the channel, and dielectric-dependent PBE0 edges for the vibrating glass. The channel is two mirrored halves, whose backs are capped with hydrogen and face each other across a gap.", "check_against_measurements": {"summary": "Barriers for holes were compared with 18 photoemission values from three groups, mostly of simple oxides on GaN. A change of insulator within one group's values was 0.63 eV off, against 1.03 eV for predicting no change, but among the metal oxides alone it was hardly better than predicting no change. Barriers for electrons failed the same check (1.6 eV off, no better than no change), and oxynitrides, the interface's own dipole and the other properties are unchecked.", "properties": {"barrier for holes": {"bar": "missed, with an error in a change of 0.63 eV, where 0.5 was allowed and predicting no change gives 1.03", "least_change_taken_as_resolved": "0.65 eV"}}, "failed": {"barrier for electrons": "an error in a change of 1.63 eV, against a bar of 0.50 and 1.60 for predicting no change"}}, "known_limit": "Against 12 measured cases on GaN and SiC, ten of this method's conduction edges were within about 0.8 eV, as often high as low. MgO's was about 3 eV too low, and that of an oxide of Al and Ti 1.5 eV too high. So a change in the barrier for electrons between insulators was no better than predicting none.", "caveats": ["By our own rule, a cell is partly crystallised if its cations' strongest Bragg peak is over half a perfect crystal's. Glassy ones have 0.15 to 0.4 of it, and some lie between.", "The hybrid's gaps of these glasses can miss those of real films by about 2 eV either way. Silica's is 9.9 eV against a measured 8.9 (Afanas'ev and Stesmans, 2000), and MgO's barriers on GaN are 2.3 eV for holes and 0.1 for electrons, against a measured 1.2 and 2.8 (Supardan and colleagues, 2019)."], "against_photoemission": "This very pair wasn't compared. In the check's HfO₂ on 4H-SiC, the insulator's conduction edge over the channel's valence edge is 0.23 eV above one group's measured value, and the barrier for holes is 0.57 eV above one group's measured value. Nitrogen moves the valence edge, and this design may miss by another amount.", "quench_ps": 13.8, "partly_crystallised": false, "strongest_bragg_peak_of_the_cations": 0.372, "barriers_ev": {"electrons": 0.33, "holes": 1.922}, "r2scan_gap_at_one_k_point_ev": 2.823, "largest_force_left_ev_angstrom": 0.099, "structure_from_learned_potential": {"lattice_angstrom": [[9.228, 5.328, 0.0], [-9.228, 5.328, 0.0], [0.0, 0.0, 43.571]], "sites_fractional": [["Si", 0.9987, 0.4997, 0.6298], ["Si", 0.1663, 0.8358, 0.6312], ["Si", 0.9969, 0.0066, 0.6302], ["Si", 0.1577, 0.3304, 0.6281], ["Si", 0.3315, 0.6678, 0.6291], ["Si", 0.3309, 0.1748, 0.6302], ["Si", 0.4995, 0.5029, 0.6287], ["Si", 0.6635, 0.8326, 0.6294], ["Si", 0.4976, 0.0017, 0.6305], ["Si", 0.6639, 0.3347, 0.6282], ["Si", 0.8336, 0.6677, 0.6307], ["Si", 0.8241, 0.1675, 0.6272], ["C", 0.1647, 0.6683, 0.6154], ["C", 0.331, 0.0035, 0.6165], ["C", 0.1634, 0.1683, 0.6143], ["C", 0.3288, 0.4997, 0.6153], ["C", 0.4972, 0.8342, 0.6153], ["C", 0.4987, 0.3365, 0.6142], ["C", 0.6675, 0.6683, 0.615], ["C", 0.8285, 0.001, 0.6148], ["C", 0.66, 0.1664, 0.6137], ["C", 0.8336, 0.5016, 0.6152], ["C", 0.9998, 0.8374, 0.6168], ["C", 0.9941, 0.3333, 0.614], ["Si", 0.1663, 0.6672, 0.5716], ["Si", 0.3327, 0.0007, 0.5722], ["Si", 0.1662, 0.1667, 0.5712], ["Si", 0.3325, 0.4999, 0.5714], ["Si", 0.4994, 0.8336, 0.5716], ["Si", 0.4997, 0.3337, 0.5712], ["Si", 0.6672, 0.6669, 0.5715], ["Si", 0.8325, 0.9999, 0.5713], ["Si", 0.665, 0.1662, 0.5708], ["Si", 0.8336, 0.5005, 0.5716], ["Si", 0.0002, 0.8343, 0.5723], ["Si", 0.9989, 0.3335, 0.5709], ["C", 0.1667, 0.5, 0.5568], ["C", 0.3333, 0.8333, 0.5568], ["C", 0.1667, 1.0, 0.5568], ["C", 0.3333, 0.3333, 0.5568], ["C", 0.5, 0.6667, 0.5568], ["C", 0.5, 0.1667, 0.5568], ["C", 0.6667, 0.5, 0.5568], ["C", 0.8333, 0.8333, 0.5568], ["C", 0.6667, 1.0, 0.5568], ["C", 0.8333, 0.3333, 0.5568], ["C", 0.0, 0.6667, 0.5568], ["C", 0.0, 0.1667, 0.5568], ["Si", 0.1667, 0.5, 0.5134], ["Si", 0.3333, 0.8333, 0.5134], ["Si", 0.1667, 1.0, 0.5134], ["Si", 0.3333, 0.3333, 0.5134], ["Si", 0.5, 0.6667, 0.5134], ["Si", 0.5, 0.1667, 0.5134], ["Si", 0.6667, 0.5, 0.5134], ["Si", 0.8333, 0.8333, 0.5134], ["Si", 0.6667, 1.0, 0.5134], ["Si", 0.8333, 0.3333, 0.5134], ["Si", 0.0, 0.6667, 0.5134], ["Si", 0.0, 0.1667, 0.5134], ["C", 0.1667, 0.6667, 0.4989], ["C", 0.3333, 0.0, 0.4989], ["C", 0.1667, 0.1667, 0.4989], ["C", 0.3333, 0.5, 0.4989], ["C", 0.5, 0.8333, 0.4989], ["C", 0.5, 0.3333, 0.4989], ["C", 0.6667, 0.6667, 0.4989], ["C", 0.8333, 0.0, 0.4989], ["C", 0.6667, 0.1667, 0.4989], ["C", 0.8333, 0.5, 0.4989], ["C", 0.0, 0.8333, 0.4989], ["C", 0.0, 0.3333, 0.4989], ["Si", 0.1667, 0.6667, 0.4556], ["Si", 0.3333, 0.0, 0.4556], ["Si", 0.1667, 0.1667, 0.4556], ["Si", 0.3333, 0.5, 0.4556], ["Si", 0.5, 0.8333, 0.4556], ["Si", 0.5, 0.3333, 0.4556], ["Si", 0.6667, 0.6667, 0.4556], ["Si", 0.8333, 0.0, 0.4556], ["Si", 0.6667, 0.1667, 0.4556], ["Si", 0.8333, 0.5, 0.4556], ["Si", 0.0, 0.8333, 0.4556], ["Si", 0.0, 0.3333, 0.4556], ["C", 1.0, 0.5, 0.4413], ["C", 0.1667, 0.8333, 0.4413], ["C", 0.0, 0.0, 0.4413], ["C", 0.1667, 0.3333, 0.4413], ["C", 0.3333, 0.6667, 0.4413], ["C", 0.3333, 0.1667, 0.4413], ["C", 0.5, 0.5, 0.4413], ["C", 0.6667, 0.8333, 0.4413], ["C", 0.5, 1.0, 0.4413], ["C", 0.6667, 0.3333, 0.4413], ["C", 0.8333, 0.6667, 0.4413], ["C", 0.8333, 0.1667, 0.4413], ["Si", 1.0, 0.5, 0.3978], ["Si", 0.1667, 0.8333, 0.3978], ["Si", 0.0, 0.0, 0.3978], ["Si", 0.1667, 0.3333, 0.3978], ["Si", 0.3333, 0.6667, 0.3978], ["Si", 0.3333, 0.1667, 0.3978], ["Si", 0.5, 0.5, 0.3978], ["Si", 0.6667, 0.8333, 0.3978], ["Si", 0.5, 1.0, 0.3978], ["Si", 0.6667, 0.3333, 0.3978], ["Si", 0.8333, 0.6667, 0.3978], ["Si", 0.8333, 0.1667, 0.3978], ["C", 0.1667, 0.6667, 0.3833], ["C", 0.3333, 0.0, 0.3833], ["C", 0.1667, 0.1667, 0.3833], ["C", 0.3333, 0.5, 0.3833], ["C", 0.5, 0.8333, 0.3833], ["C", 0.5, 0.3333, 0.3833], ["C", 0.6667, 0.6667, 0.3833], ["C", 0.8333, 0.0, 0.3833], ["C", 0.6667, 0.1667, 0.3833], ["C", 0.8333, 0.5, 0.3833], ["C", 0.0, 0.8333, 0.3833], ["C", 0.0, 0.3333, 0.3833], ["H", 0.1667, 0.6667, 0.3588], ["H", 0.3333, 0.0, 0.3588], ["H", 0.1667, 0.1667, 0.3588], ["H", 0.3333, 0.5, 0.3588], ["H", 0.5, 0.8333, 0.3588], ["H", 0.5, 0.3333, 0.3588], ["H", 0.6667, 0.6667, 0.3588], ["H", 0.8333, 0.0, 0.3588], ["H", 0.6667, 0.1667, 0.3588], ["H", 0.8333, 0.5, 0.3588], ["H", 0.0, 0.8333, 0.3588], ["H", 0.0, 0.3333, 0.3588], ["Si", 0.0095, 0.5029, 0.9997], ["Si", 0.1658, 0.835, 0.9984], ["Si", 0.0032, 0.0082, 0.9978], ["Si", 0.1697, 0.3356, 0.0015], ["Si", 0.3386, 0.6727, 0.0015], ["Si", 0.3321, 0.1708, 0.0007], ["Si", 0.502, 0.5022, 0.0], ["Si", 0.6702, 0.8362, 0.0001], ["Si", 0.5001, 0.0045, 0.9982], ["Si", 0.6665, 0.3313, 0.001], ["Si", 0.8359, 0.6677, 0.9991], ["Si", 0.8342, 0.1718, 0.998], ["C", 0.1703, 0.6713, 0.0145], ["C", 0.3329, 0.0025, 0.0132], ["C", 0.1678, 0.1697, 0.0153], ["C", 0.3359, 0.5036, 0.0146], ["C", 0.5035, 0.8391, 0.0143], ["C", 0.5009, 0.335, 0.0147], ["C", 0.669, 0.6685, 0.0142], ["C", 0.8358, 0.0051, 0.013], ["C", 0.6671, 0.1664, 0.0142], ["C", 0.8378, 0.4999, 0.0136], ["C", 0.0008, 0.8378, 0.013], ["C", 0.002, 0.3345, 0.0141], ["Si", 0.167, 0.6676, 0.0578], ["Si", 0.3331, 0.0002, 0.0572], ["Si", 0.1665, 0.1667, 0.0581], ["Si", 0.3339, 0.5006, 0.058], ["Si", 0.5007, 0.8348, 0.0577], ["Si", 0.5001, 0.3336, 0.0579], ["Si", 0.6673, 0.667, 0.0576], ["Si", 0.834, 0.0011, 0.057], ["Si", 0.6667, 0.1661, 0.0576], ["Si", 0.8344, 0.5, 0.0574], ["Si", 0.0001, 0.8345, 0.0569], ["Si", 0.9997, 0.3332, 0.0576], ["C", 0.1667, 0.5, 0.0721], ["C", 0.3333, 0.8333, 0.0721], ["C", 0.1667, 1.0, 0.0721], ["C", 0.3333, 0.3333, 0.0721], ["C", 0.5, 0.6667, 0.0721], ["C", 0.5, 0.1667, 0.0721], ["C", 0.6667, 0.5, 0.0721], ["C", 0.8333, 0.8333, 0.0721], ["C", 0.6667, 1.0, 0.0721], ["C", 0.8333, 0.3333, 0.0721], ["C", 0.0, 0.6667, 0.0721], ["C", 0.0, 0.1667, 0.0721], ["Si", 0.1667, 0.5, 0.1156], ["Si", 0.3333, 0.8333, 0.1156], ["Si", 0.1667, 1.0, 0.1156], ["Si", 0.3333, 0.3333, 0.1156], ["Si", 0.5, 0.6667, 0.1156], ["Si", 0.5, 0.1667, 0.1156], ["Si", 0.6667, 0.5, 0.1156], ["Si", 0.8333, 0.8333, 0.1156], ["Si", 0.6667, 1.0, 0.1156], ["Si", 0.8333, 0.3333, 0.1156], ["Si", 0.0, 0.6667, 0.1156], ["Si", 0.0, 0.1667, 0.1156], ["C", 0.1667, 0.6667, 0.1301], ["C", 0.3333, 0.0, 0.1301], ["C", 0.1667, 0.1667, 0.1301], ["C", 0.3333, 0.5, 0.1301], ["C", 0.5, 0.8333, 0.1301], ["C", 0.5, 0.3333, 0.1301], ["C", 0.6667, 0.6667, 0.1301], ["C", 0.8333, 0.0, 0.1301], ["C", 0.6667, 0.1667, 0.1301], ["C", 0.8333, 0.5, 0.1301], ["C", 0.0, 0.8333, 0.1301], ["C", 0.0, 0.3333, 0.1301], ["Si", 0.1667, 0.6667, 0.1734], ["Si", 0.3333, 0.0, 0.1734], ["Si", 0.1667, 0.1667, 0.1734], ["Si", 0.3333, 0.5, 0.1734], ["Si", 0.5, 0.8333, 0.1734], ["Si", 0.5, 0.3333, 0.1734], ["Si", 0.6667, 0.6667, 0.1734], ["Si", 0.8333, 0.0, 0.1734], ["Si", 0.6667, 0.1667, 0.1734], ["Si", 0.8333, 0.5, 0.1734], ["Si", 0.0, 0.8333, 0.1734], ["Si", 0.0, 0.3333, 0.1734], ["C", 1.0, 0.5, 0.1877], ["C", 0.1667, 0.8333, 0.1877], ["C", 0.0, 0.0, 0.1877], ["C", 0.1667, 0.3333, 0.1877], ["C", 0.3333, 0.6667, 0.1877], ["C", 0.3333, 0.1667, 0.1877], ["C", 0.5, 0.5, 0.1877], ["C", 0.6667, 0.8333, 0.1877], ["C", 0.5, 1.0, 0.1877], ["C", 0.6667, 0.3333, 0.1877], ["C", 0.8333, 0.6667, 0.1877], ["C", 0.8333, 0.1667, 0.1877], ["Si", 1.0, 0.5, 0.2311], ["Si", 0.1667, 0.8333, 0.2311], ["Si", 0.0, 0.0, 0.2311], ["Si", 0.1667, 0.3333, 0.2311], ["Si", 0.3333, 0.6667, 0.2311], ["Si", 0.3333, 0.1667, 0.2311], ["Si", 0.5, 0.5, 0.2311], ["Si", 0.6667, 0.8333, 0.2311], ["Si", 0.5, 1.0, 0.2311], ["Si", 0.6667, 0.3333, 0.2311], ["Si", 0.8333, 0.6667, 0.2311], ["Si", 0.8333, 0.1667, 0.2311], ["C", 0.1667, 0.6667, 0.2456], ["C", 0.3333, 0.0, 0.2456], ["C", 0.1667, 0.1667, 0.2456], ["C", 0.3333, 0.5, 0.2456], ["C", 0.5, 0.8333, 0.2456], ["C", 0.5, 0.3333, 0.2456], ["C", 0.6667, 0.6667, 0.2456], ["C", 0.8333, 0.0, 0.2456], ["C", 0.6667, 0.1667, 0.2456], ["C", 0.8333, 0.5, 0.2456], ["C", 0.0, 0.8333, 0.2456], ["C", 0.0, 0.3333, 0.2456], ["H", 0.1667, 0.6667, 0.2702], ["H", 0.3333, 0.0, 0.2702], ["H", 0.1667, 0.1667, 0.2702], ["H", 0.3333, 0.5, 0.2702], ["H", 0.5, 0.8333, 0.2702], ["H", 0.5, 0.3333, 0.2702], ["H", 0.6667, 0.6667, 0.2702], ["H", 0.8333, 0.0, 0.2702], ["H", 0.6667, 0.1667, 0.2702], ["H", 0.8333, 0.5, 0.2702], ["H", 0.0, 0.8333, 0.2702], ["H", 0.0, 0.3333, 0.2702], ["Hf", 0.1568, 0.5534, 0.8059], ["O", 0.8459, 0.6627, 0.6682], ["O", 0.5338, 0.6742, 0.8105], ["O", 0.1753, 0.8257, 0.6696], ["O", 0.5505, 0.2599, 0.9063], ["Hf", 0.4741, 0.7482, 0.7739], ["Hf", 0.1696, 0.8676, 0.8061], ["N", 0.8347, 0.6487, 0.9603], ["O", 0.6943, 0.6177, 0.844], ["O", 0.5057, 0.8533, 0.8552], ["O", 0.7724, 0.1581, 0.8224], ["O", 0.1767, 0.2804, 0.8106], ["Hf", 0.1839, 0.3484, 0.8601], ["O", 0.1364, 0.6066, 0.9052], ["O", 0.1583, 0.6448, 0.7164], ["O", 0.4854, 0.2642, 0.7154], ["Hf", 0.2044, 0.3146, 0.7585], ["O", 0.6074, 0.5624, 0.7219], ["O", 0.7051, 0.8219, 0.8801], ["O", 0.9975, 0.1466, 0.8599], ["O", 0.1733, 0.7877, 0.8473], ["O", 0.9845, 0.7779, 0.7288], ["O", 0.6637, 0.3279, 0.6656], ["O", 0.3504, 0.6759, 0.9632], ["O", 0.5226, 0.2339, 0.8348], ["Hf", 0.6242, 0.1791, 0.6968], ["O", 0.7406, 0.5485, 0.7849], ["O", 0.7994, 0.4408, 0.8393], ["O", 0.8298, 0.453, 0.9185], ["O", 0.7821, 0.9271, 0.8226], ["O", 0.3304, 0.2033, 0.6668], ["Hf", 0.216, 0.5155, 0.9331], ["Hf", 0.7516, 0.7407, 0.8039], ["Hf", 0.187, 0.4867, 0.6969], ["O", 0.1609, 0.1036, 0.737], ["Hf", 0.3627, 0.2458, 0.8157], ["O", 0.4117, 0.0102, 0.7299], ["Hf", 0.5133, 0.6434, 0.8584], ["O", 0.6564, 0.569, 0.8969], ["O", 0.7622, 0.1497, 0.725], ["Al", 0.8579, 0.498, 0.801], ["N", 0.4974, 0.0003, 0.6705], ["Al", 0.3415, 0.1416, 0.7429], ["O", 0.9637, 0.1194, 0.774], ["O", 0.3164, 0.1754, 0.9624], ["Al", 0.8122, 0.7374, 0.8764], ["O", 0.6645, 0.8355, 0.9625], ["O", 0.7003, 0.7836, 0.7616], ["Al", 0.49, 0.0475, 0.7684], ["Al", 0.4175, 0.3586, 0.6906], ["Hf", 0.7163, 0.0072, 0.8617], ["N", 0.4939, 0.0066, 0.958], ["Hf", 0.6031, 0.3937, 0.8641], ["O", 0.4088, 0.6686, 0.9047], ["Hf", 0.0049, 0.0557, 0.8208], ["O", 0.7969, 0.4511, 0.7235], ["N", 0.3954, 0.3103, 0.7688], ["O", 0.6303, 0.2308, 0.7676], ["O", 0.0325, 0.6492, 0.7991], ["Al", 0.8577, 0.3148, 0.8456], ["O", 0.4679, 0.7618, 0.7258], ["Hf", 0.6407, 0.7527, 0.709], ["O", 0.0107, 0.5001, 0.6682], ["Hf", 0.9515, 0.6163, 0.7003], ["O", 0.0458, 0.5139, 0.9618], ["Hf", 0.6249, 0.4241, 0.7485], ["O", 0.1564, 0.8229, 0.9608], ["O", 0.8324, 0.1937, 0.9605], ["O", 0.6482, 0.0136, 0.9077], ["O", 0.3102, 0.7729, 0.7938], ["O", 0.9487, 0.8564, 0.8489], ["Hf", 0.337, 0.838, 0.6967], ["O", 0.9816, 0.8755, 0.79], ["N", 0.3103, 0.9196, 0.899], ["O", 0.7988, 0.2284, 0.8806], ["O", 0.0204, 0.0411, 0.9611], ["N", 0.1989, 0.0513, 0.8329], ["O", 0.2955, 0.58, 0.8459], ["O", 0.0455, 0.4163, 0.8425], ["Hf", 0.8012, 0.1765, 0.7736], ["O", 0.1847, 0.3449, 0.9068], ["Hf", 0.6637, 0.4911, 0.9383], ["O", 0.1298, 0.3248, 0.6659], ["Hf", 0.1411, 0.9406, 0.8762], ["O", 0.3274, 0.6661, 0.6681], ["O", 0.5919, 0.9681, 0.777], ["Hf", 0.5288, 0.8512, 0.9358], ["O", 0.0509, 0.3139, 0.725], ["O", 0.657, 0.8213, 0.6667], ["O", 0.2047, 0.0988, 0.9091], ["O", 0.9671, 0.7706, 0.8999], ["Al", 0.1627, 0.1845, 0.9402], ["Hf", 0.9625, 0.9307, 0.7459], ["O", 0.5054, 0.4962, 0.9625], ["Hf", 0.9325, 0.1461, 0.6947], ["O", 0.8082, 0.1741, 0.6655], ["Hf", 0.7344, 0.2304, 0.9255], ["O", 0.4971, 0.507, 0.666], ["O", 0.2697, 0.525, 0.7724], ["O", 0.9924, 0.0344, 0.6668], ["O", 0.9316, 0.3896, 0.7862], ["N", 0.41, 0.4015, 0.8539], ["O", 0.8323, 0.9464, 0.7157], ["Hf", 0.0014, 0.6583, 0.9335], ["O", 0.1781, 0.3388, 0.9632], ["Hf", 0.3024, 0.7556, 0.8754], ["Hf", 0.3855, 0.0824, 0.9288], ["O", 0.6501, 0.3162, 0.9631], ["O", 0.3289, 0.0403, 0.7809], ["O", 0.3149, 0.4105, 0.7159]]}, "structure_after_r2scan": {"lattice_angstrom": [[9.228, 5.328, 0.0], [-9.228, 5.328, 0.0], [0.0, 0.0, 43.571]], "sites_fractional": [["Si", 0.999, 0.4978, 0.6289], ["Si", 0.1673, 0.834, 0.6308], ["Si", 0.9982, 0.0037, 0.6298], ["Si", 0.159, 0.3289, 0.6279], ["Si", 0.3309, 0.6641, 0.6286], ["Si", 0.3339, 0.1764, 0.6306], ["Si", 0.5008, 0.5035, 0.6291], ["Si", 0.664, 0.8315, 0.6289], ["Si", 0.4973, 0.9992, 0.6307], ["Si", 0.6646, 0.3331, 0.6281], ["Si", 0.8332, 0.6649, 0.631], ["Si", 0.8267, 0.1665, 0.6272], ["C", 0.1655, 0.6669, 0.615], ["C", 0.3317, 0.0035, 0.6167], ["C", 0.1648, 0.1665, 0.6144], ["C", 0.3301, 0.4976, 0.6152], ["C", 0.4971, 0.8322, 0.6151], ["C", 0.5007, 0.3374, 0.6143], ["C", 0.6683, 0.6674, 0.615], ["C", 0.8299, 0.9999, 0.6147], ["C", 0.6614, 0.1649, 0.614], ["C", 0.8334, 0.5002, 0.6151], ["C", 0.9996, 0.8344, 0.617], ["C", 0.9954, 0.3317, 0.6137], ["Si", 0.1664, 0.6669, 0.5715], ["Si", 0.3329, 0.0008, 0.5723], ["Si", 0.1665, 0.1664, 0.5713], ["Si", 0.3328, 0.4993, 0.5713], ["Si", 0.4993, 0.8333, 0.5715], ["Si", 0.5001, 0.3341, 0.5713], ["Si", 0.6674, 0.6665, 0.5715], ["Si", 0.8327, 0.9998, 0.5713], ["Si", 0.6652, 0.1658, 0.571], ["Si", 0.8334, 0.5003, 0.5715], ["Si", 0.0001, 0.8335, 0.5723], ["Si", 0.9989, 0.333, 0.5708], ["C", 0.1667, 0.5, 0.5568], ["C", 0.3333, 0.8333, 0.5568], ["C", 0.1667, 1.0, 0.5568], ["C", 0.3333, 0.3333, 0.5568], ["C", 0.5, 0.6667, 0.5568], ["C", 0.5, 0.1667, 0.5568], ["C", 0.6667, 0.5, 0.5568], ["C", 0.8333, 0.8333, 0.5568], ["C", 0.6667, 1.0, 0.5568], ["C", 0.8333, 0.3333, 0.5568], ["C", 0.0, 0.6667, 0.5568], ["C", 0.0, 0.1667, 0.5568], ["Si", 0.1667, 0.5, 0.5134], ["Si", 0.3333, 0.8333, 0.5134], ["Si", 0.1667, 1.0, 0.5134], ["Si", 0.3333, 0.3333, 0.5134], ["Si", 0.5, 0.6667, 0.5134], ["Si", 0.5, 0.1667, 0.5134], ["Si", 0.6667, 0.5, 0.5134], ["Si", 0.8333, 0.8333, 0.5134], ["Si", 0.6667, 1.0, 0.5134], ["Si", 0.8333, 0.3333, 0.5134], ["Si", 0.0, 0.6667, 0.5134], ["Si", 0.0, 0.1667, 0.5134], ["C", 0.1667, 0.6667, 0.4989], ["C", 0.3333, 0.0, 0.4989], ["C", 0.1667, 0.1667, 0.4989], ["C", 0.3333, 0.5, 0.4989], ["C", 0.5, 0.8333, 0.4989], ["C", 0.5, 0.3333, 0.4989], ["C", 0.6667, 0.6667, 0.4989], ["C", 0.8333, 0.0, 0.4989], ["C", 0.6667, 0.1667, 0.4989], ["C", 0.8333, 0.5, 0.4989], ["C", 0.0, 0.8333, 0.4989], ["C", 0.0, 0.3333, 0.4989], ["Si", 0.1667, 0.6667, 0.4556], ["Si", 0.3333, 0.0, 0.4556], ["Si", 0.1667, 0.1667, 0.4556], ["Si", 0.3333, 0.5, 0.4556], ["Si", 0.5, 0.8333, 0.4556], ["Si", 0.5, 0.3333, 0.4556], ["Si", 0.6667, 0.6667, 0.4556], ["Si", 0.8333, 0.0, 0.4556], ["Si", 0.6667, 0.1667, 0.4556], ["Si", 0.8333, 0.5, 0.4556], ["Si", 0.0, 0.8333, 0.4556], ["Si", 0.0, 0.3333, 0.4556], ["C", 1.0, 0.5, 0.4413], ["C", 0.1667, 0.8333, 0.4413], ["C", 0.0, 0.0, 0.4413], ["C", 0.1667, 0.3333, 0.4413], ["C", 0.3333, 0.6667, 0.4413], ["C", 0.3333, 0.1667, 0.4413], ["C", 0.5, 0.5, 0.4413], ["C", 0.6667, 0.8333, 0.4413], ["C", 0.5, 1.0, 0.4413], ["C", 0.6667, 0.3333, 0.4413], ["C", 0.8333, 0.6667, 0.4413], ["C", 0.8333, 0.1667, 0.4413], ["Si", 1.0, 0.5, 0.3978], ["Si", 0.1667, 0.8333, 0.3978], ["Si", 0.0, 0.0, 0.3978], ["Si", 0.1667, 0.3333, 0.3978], ["Si", 0.3333, 0.6667, 0.3978], ["Si", 0.3333, 0.1667, 0.3978], ["Si", 0.5, 0.5, 0.3978], ["Si", 0.6667, 0.8333, 0.3978], ["Si", 0.5, 1.0, 0.3978], ["Si", 0.6667, 0.3333, 0.3978], ["Si", 0.8333, 0.6667, 0.3978], ["Si", 0.8333, 0.1667, 0.3978], ["C", 0.1667, 0.6667, 0.3833], ["C", 0.3333, 0.0, 0.3833], ["C", 0.1667, 0.1667, 0.3833], ["C", 0.3333, 0.5, 0.3833], ["C", 0.5, 0.8333, 0.3833], ["C", 0.5, 0.3333, 0.3833], ["C", 0.6667, 0.6667, 0.3833], ["C", 0.8333, 0.0, 0.3833], ["C", 0.6667, 0.1667, 0.3833], ["C", 0.8333, 0.5, 0.3833], ["C", 0.0, 0.8333, 0.3833], ["C", 0.0, 0.3333, 0.3833], ["H", 0.1667, 0.6667, 0.3588], ["H", 0.3333, 0.0, 0.3588], ["H", 0.1667, 0.1667, 0.3588], ["H", 0.3333, 0.5, 0.3588], ["H", 0.5, 0.8333, 0.3588], ["H", 0.5, 0.3333, 0.3588], ["H", 0.6667, 0.6667, 0.3588], ["H", 0.8333, 0.0, 0.3588], ["H", 0.6667, 0.1667, 0.3588], ["H", 0.8333, 0.5, 0.3588], ["H", 0.0, 0.8333, 0.3588], ["H", 0.0, 0.3333, 0.3588], ["Si", 0.0087, 0.4985, 0.0], ["Si", 0.1651, 0.8314, 0.998], ["Si", 0.0025, 0.0046, 0.9976], ["Si", 0.1687, 0.3312, 0.0016], ["Si", 0.3367, 0.668, 0.0016], ["Si", 0.3316, 0.1679, 0.0002], ["Si", 0.5016, 0.4993, 0.0], ["Si", 0.6703, 0.8325, 0.0003], ["Si", 0.5012, 0.0011, 0.998], ["Si", 0.6659, 0.3276, 0.0012], ["Si", 0.8352, 0.6632, 0.9986], ["Si", 0.8338, 0.1681, 0.9983], ["C", 0.1696, 0.6685, 0.0144], ["C", 0.333, 0.9996, 0.0126], ["C", 0.1675, 0.1661, 0.0152], ["C", 0.3351, 0.5001, 0.0146], ["C", 0.5028, 0.8351, 0.0141], ["C", 0.5003, 0.3323, 0.0146], ["C", 0.6691, 0.6654, 0.0141], ["C", 0.8354, 0.0018, 0.013], ["C", 0.667, 0.1635, 0.0144], ["C", 0.8372, 0.4966, 0.0136], ["C", 0.0002, 0.8345, 0.0125], ["C", 0.0015, 0.3309, 0.0142], ["Si", 0.1669, 0.6673, 0.0577], ["Si", 0.333, 0.9997, 0.057], ["Si", 0.1665, 0.1661, 0.058], ["Si", 0.3338, 0.4999, 0.058], ["Si", 0.5006, 0.8342, 0.0576], ["Si", 0.4997, 0.333, 0.0578], ["Si", 0.6674, 0.6664, 0.0575], ["Si", 0.834, 0.0006, 0.057], ["Si", 0.6665, 0.1655, 0.0576], ["Si", 0.8344, 0.4993, 0.0574], ["Si", 0.9998, 0.8338, 0.0567], ["Si", 0.9996, 0.3325, 0.0577], ["C", 0.1667, 0.5, 0.0721], ["C", 0.3333, 0.8333, 0.0721], ["C", 0.1667, 1.0, 0.0721], ["C", 0.3333, 0.3333, 0.0721], ["C", 0.5, 0.6667, 0.0721], ["C", 0.5, 0.1667, 0.0721], ["C", 0.6667, 0.5, 0.0721], ["C", 0.8333, 0.8333, 0.0721], ["C", 0.6667, 1.0, 0.0721], ["C", 0.8333, 0.3333, 0.0721], ["C", 0.0, 0.6667, 0.0721], ["C", 0.0, 0.1667, 0.0721], ["Si", 0.1667, 0.5, 0.1156], ["Si", 0.3333, 0.8333, 0.1156], ["Si", 0.1667, 1.0, 0.1156], ["Si", 0.3333, 0.3333, 0.1156], ["Si", 0.5, 0.6667, 0.1156], ["Si", 0.5, 0.1667, 0.1156], ["Si", 0.6667, 0.5, 0.1156], ["Si", 0.8333, 0.8333, 0.1156], ["Si", 0.6667, 1.0, 0.1156], ["Si", 0.8333, 0.3333, 0.1156], ["Si", 0.0, 0.6667, 0.1156], ["Si", 0.0, 0.1667, 0.1156], ["C", 0.1667, 0.6667, 0.1301], ["C", 0.3333, 0.0, 0.1301], ["C", 0.1667, 0.1667, 0.1301], ["C", 0.3333, 0.5, 0.1301], ["C", 0.5, 0.8333, 0.1301], ["C", 0.5, 0.3333, 0.1301], ["C", 0.6667, 0.6667, 0.1301], ["C", 0.8333, 0.0, 0.1301], ["C", 0.6667, 0.1667, 0.1301], ["C", 0.8333, 0.5, 0.1301], ["C", 0.0, 0.8333, 0.1301], ["C", 0.0, 0.3333, 0.1301], ["Si", 0.1667, 0.6667, 0.1734], ["Si", 0.3333, 0.0, 0.1734], ["Si", 0.1667, 0.1667, 0.1734], ["Si", 0.3333, 0.5, 0.1734], ["Si", 0.5, 0.8333, 0.1734], ["Si", 0.5, 0.3333, 0.1734], ["Si", 0.6667, 0.6667, 0.1734], ["Si", 0.8333, 0.0, 0.1734], ["Si", 0.6667, 0.1667, 0.1734], ["Si", 0.8333, 0.5, 0.1734], ["Si", 0.0, 0.8333, 0.1734], ["Si", 0.0, 0.3333, 0.1734], ["C", 1.0, 0.5, 0.1877], ["C", 0.1667, 0.8333, 0.1877], ["C", 0.0, 0.0, 0.1877], ["C", 0.1667, 0.3333, 0.1877], ["C", 0.3333, 0.6667, 0.1877], ["C", 0.3333, 0.1667, 0.1877], ["C", 0.5, 0.5, 0.1877], ["C", 0.6667, 0.8333, 0.1877], ["C", 0.5, 1.0, 0.1877], ["C", 0.6667, 0.3333, 0.1877], ["C", 0.8333, 0.6667, 0.1877], ["C", 0.8333, 0.1667, 0.1877], ["Si", 1.0, 0.5, 0.2311], ["Si", 0.1667, 0.8333, 0.2311], ["Si", 0.0, 0.0, 0.2311], ["Si", 0.1667, 0.3333, 0.2311], ["Si", 0.3333, 0.6667, 0.2311], ["Si", 0.3333, 0.1667, 0.2311], ["Si", 0.5, 0.5, 0.2311], ["Si", 0.6667, 0.8333, 0.2311], ["Si", 0.5, 1.0, 0.2311], ["Si", 0.6667, 0.3333, 0.2311], ["Si", 0.8333, 0.6667, 0.2311], ["Si", 0.8333, 0.1667, 0.2311], ["C", 0.1667, 0.6667, 0.2456], ["C", 0.3333, 0.0, 0.2456], ["C", 0.1667, 0.1667, 0.2456], ["C", 0.3333, 0.5, 0.2456], ["C", 0.5, 0.8333, 0.2456], ["C", 0.5, 0.3333, 0.2456], ["C", 0.6667, 0.6667, 0.2456], ["C", 0.8333, 0.0, 0.2456], ["C", 0.6667, 0.1667, 0.2456], ["C", 0.8333, 0.5, 0.2456], ["C", 0.0, 0.8333, 0.2456], ["C", 0.0, 0.3333, 0.2456], ["H", 0.1667, 0.6667, 0.2702], ["H", 0.3333, 0.0, 0.2702], ["H", 0.1667, 0.1667, 0.2702], ["H", 0.3333, 0.5, 0.2702], ["H", 0.5, 0.8333, 0.2702], ["H", 0.5, 0.3333, 0.2702], ["H", 0.6667, 0.6667, 0.2702], ["H", 0.8333, 0.0, 0.2702], ["H", 0.6667, 0.1667, 0.2702], ["H", 0.8333, 0.5, 0.2702], ["H", 0.0, 0.8333, 0.2702], ["H", 0.0, 0.3333, 0.2702], ["Hf", 0.1618, 0.5321, 0.8057], ["O", 0.8378, 0.6541, 0.6691], ["O", 0.5339, 0.6484, 0.8103], ["O", 0.1768, 0.8207, 0.6691], ["O", 0.5418, 0.2325, 0.9067], ["Hf", 0.4786, 0.7185, 0.7717], ["Hf", 0.1678, 0.8425, 0.806], ["N", 0.8329, 0.6373, 0.9597], ["O", 0.6943, 0.5892, 0.8433], ["O", 0.5034, 0.8297, 0.8548], ["O", 0.7726, 0.133, 0.823], ["O", 0.1778, 0.2532, 0.8102], ["Hf", 0.184, 0.3232, 0.8601], ["O", 0.1337, 0.5859, 0.9052], ["O", 0.1543, 0.627, 0.7154], ["O", 0.4852, 0.2339, 0.7156], ["Hf", 0.2059, 0.2899, 0.7578], ["O", 0.5996, 0.5167, 0.7191], ["O", 0.7056, 0.7983, 0.8785], ["O", 0.9981, 0.1211, 0.86], ["O", 0.1757, 0.7666, 0.8472], ["O", 0.975, 0.7484, 0.7287], ["O", 0.6622, 0.3237, 0.6655], ["O", 0.346, 0.6676, 0.9632], ["O", 0.5219, 0.2078, 0.8354], ["Hf", 0.6362, 0.1735, 0.6957], ["O", 0.7434, 0.5212, 0.7845], ["O", 0.7993, 0.414, 0.8393], ["O", 0.8229, 0.437, 0.918], ["O", 0.7805, 0.9012, 0.8214], ["O", 0.3432, 0.215, 0.6668], ["Hf", 0.2178, 0.5017, 0.9334], ["Hf", 0.7509, 0.7134, 0.8037], ["Hf", 0.1982, 0.4742, 0.6979], ["O", 0.1596, 0.0755, 0.7373], ["Hf", 0.3623, 0.2175, 0.8157], ["O", 0.3965, 0.9735, 0.7316], ["Hf", 0.5129, 0.6166, 0.8583], ["O", 0.6494, 0.5475, 0.8961], ["O", 0.763, 0.1262, 0.7249], ["Al", 0.8603, 0.4722, 0.8015], ["N", 0.4966, 0.9944, 0.6707], ["Al", 0.3409, 0.1143, 0.7427], ["O", 0.9604, 0.0935, 0.7734], ["O", 0.3152, 0.1694, 0.9617], ["Al", 0.8106, 0.712, 0.8753], ["O", 0.6654, 0.8288, 0.9627], ["O", 0.6936, 0.7441, 0.7607], ["Al", 0.4841, 0.0129, 0.7688], ["Al", 0.4451, 0.3624, 0.6926], ["Hf", 0.712, 0.9817, 0.8617], ["N", 0.4999, 0.0013, 0.9576], ["Hf", 0.603, 0.3667, 0.8648], ["O", 0.4081, 0.65, 0.9057], ["Hf", 0.0018, 0.0304, 0.8205], ["O", 0.7912, 0.4145, 0.7218], ["N", 0.3971, 0.2851, 0.7684], ["O", 0.6244, 0.1986, 0.7673], ["O", 0.0338, 0.6231, 0.7997], ["Al", 0.8589, 0.2899, 0.8463], ["O", 0.4687, 0.7232, 0.7234], ["Hf", 0.6393, 0.7156, 0.7042], ["O", 0.0057, 0.4931, 0.6668], ["Hf", 0.9425, 0.5896, 0.6996], ["O", 0.0449, 0.506, 0.9622], ["Hf", 0.6236, 0.3913, 0.7496], ["O", 0.1569, 0.8183, 0.96], ["O", 0.8303, 0.1854, 0.9607], ["O", 0.6447, 0.9907, 0.9073], ["O", 0.3125, 0.7477, 0.7929], ["O", 0.9463, 0.8288, 0.8475], ["Hf", 0.3326, 0.8239, 0.6954], ["O", 0.9813, 0.851, 0.7892], ["N", 0.3059, 0.8975, 0.899], ["O", 0.7973, 0.208, 0.8814], ["O", 0.0186, 0.0347, 0.9608], ["N", 0.1959, 0.0248, 0.8326], ["O", 0.2957, 0.5546, 0.8466], ["O", 0.0459, 0.3897, 0.8418], ["Hf", 0.7985, 0.1496, 0.7736], ["O", 0.1851, 0.3248, 0.9072], ["Hf", 0.6593, 0.479, 0.9386], ["O", 0.1332, 0.3231, 0.6656], ["Hf", 0.1383, 0.9171, 0.8759], ["O", 0.3249, 0.6556, 0.6673], ["O", 0.5921, 0.9382, 0.7757], ["Hf", 0.5253, 0.8365, 0.9366], ["O", 0.0549, 0.2939, 0.7246], ["O", 0.6579, 0.8209, 0.6662], ["O", 0.1959, 0.0749, 0.909], ["O", 0.9637, 0.747, 0.8988], ["Al", 0.1612, 0.1742, 0.9393], ["Hf", 0.9585, 0.9049, 0.7451], ["O", 0.5054, 0.4926, 0.9624], ["Hf", 0.9266, 0.1252, 0.6956], ["O", 0.8125, 0.1692, 0.6659], ["Hf", 0.7245, 0.2105, 0.9258], ["O", 0.5054, 0.5158, 0.6671], ["O", 0.2713, 0.4994, 0.7721], ["O", 0.993, 0.0256, 0.6666], ["O", 0.9286, 0.3624, 0.7856], ["N", 0.4096, 0.3752, 0.8541], ["O", 0.8262, 0.9161, 0.7148], ["Hf", 0.9991, 0.6414, 0.9336], ["O", 0.1769, 0.33, 0.9634], ["Hf", 0.3023, 0.7345, 0.8756], ["Hf", 0.3725, 0.0578, 0.9297], ["O", 0.6477, 0.3089, 0.9635], ["O", 0.3311, 0.0183, 0.7825], ["O", 0.3187, 0.3914, 0.7165]]}, "definitions": "The barrier for holes is the channel's valence edge less the insulator's, and that for electrons is the insulator's conduction edge less the channel's. By our own rule, the glass's valence edge passes over one filled level for every 20 anions, which in oxides usually puts it 0.2 to 0.7 eV under the highest, and with nitrogen can put it further. Its conduction edge passes over up to as many empty levels that are spread over fewer than ten atoms.", "run_times": ["r²SCAN and HSE06 on the channel's crystal (8 atoms): 8 s on 16 vCPUs (Intel Xeon).", "melt, quench and vibrations of the glass with PET-MAD, 6 runs (104 atoms): 1,847 to 2,560 s each on 4 vCPUs (AMD EPYC).", "r²SCAN relaxation of the glass in the DFT code, 6 runs (104 atoms): 311 to 890 s each on 16 vCPUs (Intel Xeon).", "levels of the glass in the DFT code, once with HSE06 and twice with dielectric-dependent PBE0, 6 runs (104 atoms): 558 to 690 s each on 16 vCPUs (Intel Xeon).", "melt and quench of the insulator on the channel with PET-MAD, 10 runs (278 atoms): 797 to 2,827 s each on 16 vCPUs (AMD EPYC, Intel Xeon).", "r²SCAN relaxation of the stack in the DFT code, 10 runs (374 atoms): 244 to 750 s each on 16 vCPUs (Intel Xeon)."]}